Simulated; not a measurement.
{"formula": "Mn0.5Fe0.5Sn2", "space_group": "I4/mcm", "property": "random alloy", "of": {"alloy": "Mn1-xFexSn2", "x": 0.5}, "method": {"name": "r²SCAN on a special quasirandom cell of 48 atoms, at 0 K and without the entropy of mixing", "program": "The DFT code, and icet 4.0 for the arrangement", "known_error": "We have no test on such alloys, and in our tests on eight alloys of two metals, the mixing energy missed the measured or fitted one by 17 meV per atom on average, and by 48 in Cu–Au."}, "notes": ["In our tests on metals, r²SCAN made strong magnets' moments 14% too large on average, and gave moments to many that have no magnetic order, which can also shift a mixing energy.", "The distances are means over each shared site's 10 nearest atoms.", "r²SCAN puts the magnetic metals Cr, Fe and Co too low in energy beside many of their compounds, so one that has been made can seem unstable, most of all where that element is among its competing phases. In our tests, the formation energies of CoSb, Co₂P, Zr₂Co, HfCo₂, FeGe, FeSi and Cr₃Si lay about 0.1 to 0.2 eV per atom above measured ones, but those of Pt's alloys with Cr or Fe (CrPt₃, FePt, FePt₃ and Fe₃Pt) lay about as far below. r²SCAN puts grey tin, the reference for Sn, about 0.1 eV per atom too far below white tin, the metal (against the real difference in Mehl et al., arXiv:2010.07168). So a metal's formation energy can be about 0.1 eV too high for each Sn atom, as our fit to measured intermetallics also finds, with a wide scatter. That changes its energy above the hull only where elemental Sn is a competing phase."], "values": {"mixing_energy_meV_per_atom": 9.6, "interaction_parameter_eV_per_shared_site": 0.115, "formation_energy_eV_per_atom": 0.079, "net_spin_moment_μB_per_atom": null, "mean_sizes_of_spin_moments_in_atomic_spheres_μB": {"Fe": 2.59, "Mn": 3.49}, "density_g_per_cm3": 8.02, "volume_Å3_per_atom": 20.2, "volume_above_vegards_law_percent": 0.4, "mean_nearest_neighbour_distances_Å": {"Mn–Mn": 2.76, "Mn–Fe": 2.72, "Mn–Sn": 2.86, "Fe–Fe": 2.68, "Fe–Sn": 2.83}}, "structure": {"cell": {"a": 6.673, "c": 5.445}, "sites": [[{"Mn": 0.5, "Fe": 0.5}, "4a", 0, 0, 0.25], ["Sn", "8h", 0.1638, 0.6638, 0]], "relaxed_in": "r²SCAN", "starting_structure": "one between the relaxed MnSn2 and FeSn2, both begun in the structure of MnSn2, which is a measured one from the Crystallography Open Database"}, "ground_state": {"method": "r²SCAN", "program": "dft", "energy_above_hull_meV_per_atom": 96}, "notes_on_the_results": {"notes": ["Among measured and predicted phases the hull is of Sn, Mn3Sn2 (Pnma) and Fe, and lies 86 meV per atom below the end members in this structure, from which the mixing energy is taken.", "The mixing energy takes the end members on the cell's own k-points, and would be 9.5 meV per atom with them on their usual meshes. In our tests on small cells of metals, the k-points left errors of up to 4 meV per atom in the mixing energy.", "The cell's spins were started in the antiferromagnetic order that was found for MnSn2. No other start was tried, so a lower state may exist, and a real alloy's spins may be disordered. The mixing energy is taken from each end member's own lowest state, which for FeSn2 is antiferromagnetic.", "The cell's net moment of 0.04 μB per atom doesn't count as a value, since it depends on how this one arrangement shares the atoms between the two directions of spin.", "The structure is the supercell's average, in MnSn2's symmetry, and the atoms lie up to 0.14 Å from its sites. A learned potential took the relaxation's first steps, and DFT finished it.", "The formation energy is relative to ferromagnetic bcc Fe, antiferromagnetic δ-Mn (lower in r²SCAN than its usual form) and grey Sn.", "Another structure of this formula, one from the Materials Project in space group I422, lies 8 meV per atom below the crystal. That structure has a formation energy of 0.071 eV per atom and 20.0 Å³ per atom, and is listed with 6 atoms in its primitive cell. On its own mesh of k-points, that structure's gap is zero in r²SCAN."]}, "run_times": {"this_property": ["r²SCAN single point, 11 runs (spin-polarised): from 10 s (6 atoms, 7×7×7 k-mesh, light settings) to 30 s (12 atoms, 160 k-points, light settings) on 4 vCPUs (Intel Xeon), summing to 3.6 min.", "r²SCAN single point, 6 runs (spin-polarised): from 7 s (12 atoms, 180 k-points, light settings) to 18 s (12 atoms, 384 k-points) on 16 vCPUs, summing to 65 s.", "r²SCAN relaxation, 7 runs (spin-polarised): from 7 s (6 atoms, 7×7×7 k-mesh, 7 steps) to 25 s (24 atoms, 192 k-points, 5 steps) on 16 vCPUs (AMD EPYC), summing to 85 s.", "r²SCAN single point with band energies (24 atoms, 192 k-points, bands at 66 k-points, spin-polarised): 33 s on 16 vCPUs (AMD EPYC).", "r²SCAN single point with density of states (24 atoms, 75 k-points, 600-point k-mesh for the density of states, spin-polarised): 40 s on 16 vCPUs (Intel Xeon).", "r²SCAN+SOC single point with density of states (24 atoms, 75 k-points, 600-point k-mesh for the density of states): 13 min on 16 vCPUs (AMD EPYC).", "The learned potential PET-OMat, first guess at the structure, which DFT may not use (6 atoms): 8 s on 4 vCPUs (Intel Xeon).", "r²SCAN single point, 8 runs: from 6 s (6 atoms, 360 k-points, light settings) to 17 s (6 atoms, 768 k-points, spin-polarised) on 4 vCPUs (AMD EPYC), summing to 91 s.", "r²SCAN single point, 10 runs (spin-polarised): from 7 s (12 atoms, 180 k-points, light settings) to 6.6 min (48 atoms, 120 k-points) on 16 vCPUs (AMD EPYC), summing to 11 min.", "r²SCAN relaxation, 5 runs (spin-polarised): from 6 s (6 atoms, 7×7×7 k-mesh, 5 steps) to 5.8 min (48 atoms, 48 k-points, 6 steps) on 16 vCPUs, summing to 7.4 min.", "r²SCAN single point with band energies (12 atoms, 384 k-points, bands at 118 k-points, spin-polarised): 20 s on 16 vCPUs (AMD EPYC).", "The learned potential PET-OMat, relaxations of the shaken end members, with the choice of their supercell (48 atoms): 27 s on 4 vCPUs (AMD EPYC).", "icet and the learned potential PET-OMat, search for a special quasirandom structure, and its relaxation to start DFT from (48 atoms): 25 s on 4 vCPUs (AMD EPYC).", "Together these used 9.7 vCPU-hours.", "Of these, the runs added for a random alloy's supercell (methods run: r²SCAN, a learned potential) used 6.1 vCPU-hours.", "A calculation may also rest on runs that weren't added for it.", "Its runs, timed or not, include those on its pure end members."]}}